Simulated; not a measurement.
{"formula": "Cu6TaNbSe8", "space_group": "F-43m", "property": "refractive index and optical absorption", "method": {"name": "r²SCAN by independent particles, moved to HSE06's gap, without excitons, local fields, phonons or spin–orbit coupling", "program": "dft", "known_error": "In our tests on 54 crystals with direct gaps over 1.2 eV, it missed the refractive index measured below the gap by 3% on average, while Abbe numbers were about a quarter too high, and absorption near the edge was often only half the measured."}, "notes": ["The onsets share the error of HSE06's gap. In our tests on nine compounds of Cu with an early transition metal, HSE06 was usually too wide, by 0.3 eV on average, and in two such oxides of Ag it was within 0.25.", "The remaining notes are on the crystal's structure and ground state.", "r²SCAN puts Cu's and Ag's filled d levels too high, so such a compound's gap is typically 0.6 to 1.1 eV too narrow, and can close."], "caution": "Some of these results are doubtful; see the notes after them.", "structure": {"cell": {"a": 11.33}, "sites": [["Cu", "24f", 0.2503, 0, 0], ["Ta", "4a", 0, 0, 0], ["Nb", "4b", 0.5, 0.5, 0.5], ["Se", "16e", 0.1245, 0.1245, 0.1245], ["Se", "16e", 0.6247, 0.6247, 0.6247]], "relaxed_in": "r²SCAN", "starting_structure": "a calculated one from the Materials Project"}, "values": {"refractive_index_at_long_wavelengths": 2.67, "electronic_permittivity": 7.15, "refractive_index_at_589_nm": 2.96, "abbe_number": null, "onset_of_direct_absorption_at_1_per_μm_eV": 2.75, "onset_above_band_gap_eV": 0.45, "onset_of_direct_absorption_at_10_per_μm_eV": 2.98, "direct_absorption_at_589_nm_per_μm": 0, "efficiency_of_an_ideal_solar_cell_0.5_μm_thick_by_direct_absorption_percent": 6.7}, "ground_state": {"method": "r²SCAN", "program": "dft", "energy_above_hull_meV_per_atom": 0, "magnetic_order": "none"}, "notes_on_the_results": {"notes": ["Every transition is moved up by 0.67 eV, which makes the least direct gap 2.49 eV, as in HSE06. The band gap in HSE06 is 2.30 eV, and without phonons nothing is absorbed between the two.", "The transition across r²SCAN's least direct gap, at X, is forbidden or nearly so: its Kane energy 2|p|²/m is under 0.01 eV. The first transition at that point whose mean Kane energy is 1 eV or more lies 1.03 eV higher.", "Up to 9 eV, the mean ε₂, smoothed, has peaks of 11 at 4.3 eV, 6.8 at 5.1 eV, 7.9 at 6.8 eV and 6.8 at 8.2 eV.", "The index rises by 0.3193 from 656 to 486 nm, for an Abbe number of 6.1, which doesn't count, since the crystal absorbs at or near those wavelengths.", "Sunlight (AM1.5G) offers 8.9 mA/cm² above the band gap of 2.30 eV, of which a film 500 nm thick on a mirror, with no reflection at its front, absorbs 3.7 by direct transitions. With only the radiative loss of a perfect absorber with that gap, a film's efficiency would be 6.7%."]}, "run_times": {"this_property": ["HSE06 single point with band energies (16 atoms, 3×3×3 k-mesh, bands at 3 k-points): 64 s on 16 vCPUs (AMD EPYC).", "r²SCAN single point with independent-particle optics, 2 runs (16 atoms, 4×4×4 k-mesh): 29 s (1 k-point for the optics, 38 empty bands) and 4.7 min (78 empty bands) on 4 vCPUs (AMD EPYC).", "Together these used 38 vCPU-minutes."]}}